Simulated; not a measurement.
{"formula": "NaSnP", "space_group": "P6_3mc", "property": "Pockels effect", "method": {"name": "r²SCAN perturbation theory for χ⁽²⁾, the Raman tensors and the Born charges, and r²SCAN+rVV10 finite displacements for the vibrations at Γ, in a clamped cell at 0 K and at low optical frequency", "program": "The DFT code, with our own scripts for combining those by Veithen, Gonze and Ghosez's formula", "known_error": "In our tests on three crystals whose gaps in r²SCAN are under 1.5 eV, CdSe's r was 0.9 times the measured one, GaAs's 1.4 times, and CuCl's had the wrong sign."}, "notes": ["r is in Voigt's notation, with x along a and z along c. Symmetry gives the entries that aren't listed, and all change sign in the inverted crystal.", "Each largest value is over all polarisations of the light and directions of the field. The field's sense, which isn't given, is the one that makes r positive, and its parts' signs follow that.", "A field E changes the refractive index n by −n³rE/2.", "The values leave out spin–orbit coupling."], "caution": "The crystal's structure or ground state is in some doubt; see the notes after the results.", "structure": {"cell": {"a": 3.887, "c": 11.529}, "sites": [["Na", "2b", "1/3", "2/3", 0], ["Sn", "2a", 0, 0, 0.2215], ["P", "2b", "1/3", "2/3", 0.3353]], "relaxed_in": "r²SCAN+rVV10", "starting_structure": "a calculated one from the Materials Project"}, "values": {"largest_r_pm_per_V": 2.15, "largest_n3r_pm_per_V": 37.1, "largest_n3r_over_the_permittivity_along_the_field_pm_per_V": 3.5, "of_the_largest_r": {"light_polarised": "along c", "field": "along c", "electrons_part_pm_per_V": 2.67, "ions_part_pm_per_V": -0.51, "clamped_permittivity_along_the_field": 10.6, "vibrations_that_give_most": [{"frequency_cm-1": 164, "part_pm_per_V": -0.66, "kinetic_energy": "87% on Na and 10% on Sn"}, {"frequency_cm-1": 313, "part_pm_per_V": 0.15, "kinetic_energy": "79% on P and 21% on Sn"}]}, "r_pm_per_V": {"r33": 2.15, "r13": -0.68, "r51": -0.63}, "electrons_parts_pm_per_V": {"r33": 2.67, "r13": -0.44, "r51": -0.67}, "ions_parts_pm_per_V": {"r33": -0.51, "r13": -0.24, "r51": 0.04}, "refractive_indices_for_light_polarised": {"across c": 3.189, "along c": 2.581}}, "ground_state": {"method": "r²SCAN+rVV10", "program": "dft", "energy_above_hull_meV_per_atom": 0, "magnetic_order": "none"}, "notes_on_the_results": {"notes": ["The electrons' response keeps r²SCAN's own gap, which is about 1.0 eV on its k-mesh, though a mesh can miss the band edges. The cell is clamped, as above its acoustic resonances, so the part that a piezoelectric strain adds is left out.", "The product n³r is largest for about the same light and field as r.", "The ratio of n³r to the clamped permittivity along the field is largest for about the same light and field as r.", "The remaining notes are on the crystal's structure and ground state.", "At its size, the gap in r²SCAN+rVV10 is typically 20 to 40% too narrow, by our tests, and can be under half the real one."]}, "run_times": {"this_property": ["r²SCAN DFPT Raman tensors and χ⁽²⁾ with their ground state (6 atoms, 72 k-points, 484-point k-mesh for the density and further k-points of its own for the field's response): 3.5 min on 16 vCPUs (Intel Xeon).", "r²SCAN+rVV10 finite-difference Γ-point phonons with their ground state (6 atoms, 147 k-points): 9 s on 16 vCPUs (AMD EPYC).", "r²SCAN DFPT permittivity and Born charges with their ground state (6 atoms, 147 k-points, 243-point k-mesh for the density and further k-points of its own for the field's response): 42 s on 4 vCPUs (AMD EPYC).", "Together these used 60 vCPU-minutes."]}}